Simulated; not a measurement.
{"formula": "CuMnInTe3", "space_group": "Cm", "property": "surface energy and band edges", "of": {"face": "(1 0 0)", "terminations": ["CuTe, with InTe at 2.18 Å beneath it as cut", "Te, with Mn at 0.10 Å beneath it as cut"]}, "method": {"name": "r²SCAN+rVV10 on a slab", "program": "dft"}, "notes": ["The cut breaks 3.7 Cu–Te (2.59 Å) and 3.7 Mn–Te (2.70 Å) bonds per nm², for the two new faces together.", "The slab's two sides differ, so its energy and stress are their means, and any pair of numbers is in the order of the terminations.", "The slab is bare and stoichiometric. A learned potential (PET-OMat) chose its cut.", "The values leave out spin–orbit coupling.", "The remaining notes are on the crystal's structure and ground state.", "Without a U, the gap in r²SCAN+rVV10 of a compound with moments on an open d shell can be several times too narrow.", "r²SCAN+rVV10 can choose the wrong magnetic order, or give one to a crystal that really has none."], "caution": "Some of these results are doubtful; see the notes after them.", "values": {"mean_surface_energy_J_per_m2": null, "ionisation_energy_eV": null, "electron_affinity_eV": null}, "structure": {"cell": {"a": 14.604, "b": 4.397, "c": 6.221, "beta": 115.18}, "sites": [["Cu", "2a", 0, 0, 0], ["Mn", "2a", 0.3388, 0, 0.3271], ["In", "2a", 0.6647, 0, 0.6404], ["Te", "2a", 0.161, 0, 0.924], ["Te", "2a", 0.4959, 0, 0.2074], ["Te", "2a", 0.8464, 0, 0.5891]], "relaxed_in": "r²SCAN+rVV10", "starting_structure": "a calculated one from the Materials Project", "slab": {"atoms": 36, "thickness_A": 19.8, "surface_cell": {"a": 6.22, "b": 8.79, "gamma": 90.0}}}, "ground_state": {"method": "r²SCAN+rVV10", "program": "dft", "energy_above_hull_meV_per_atom": 24, "magnetic_order": "antiferromagnetic"}, "notes_on_the_results": {"notes": ["As cut, the slab has an electric field inside, from a polar cut or from charge that passes between its sides, and it wasn't relaxed. Another termination of this face needn't have one. Such a field tilts a slab's levels, and makes its energy depend on its thickness. So its figures are unreliable, and none is given as a value."], "on_the_method": {"known_error": "None applies, since it gives no value."}}, "run_times": {"this_property": ["The learned potential PET-OMat, first guess at the structure, which DFT may not use (12 atoms): 6 s on 4 vCPUs (AMD EPYC).", "The learned potential PET-OMat, screening and relaxations of candidate slabs, 5 runs (at most 96 atoms): from 27 s (1 face) to 5.8 min (15 faces) on 16 vCPUs, summing to 9.9 min.", "r²SCAN+rVV10 relaxation in a fixed cell, 2 runs (3 k-points, spin-polarised, cell with vacuum): 3.5 min (60 atoms, 7 steps) and 8.0 min (96 atoms, 6 steps) on 16 vCPUs (Intel Xeon).", "r²SCAN+rVV10 single point, 30 runs (spin-polarised): from 14 s (12 atoms, 44 k-points) to 39 min (60 atoms, 35 k-points, cell with vacuum) on 16 vCPUs, summing to 2.7 h.", "r²SCAN+rVV10 single point with band energies, 2 runs (spin-polarised): 9 s (12 atoms, 24 k-points, bands at 1 k-point) and 14 min (96 atoms, 4 k-points, bands at 11 k-points, cell with vacuum) on 16 vCPUs (Intel Xeon).", "HSE06 single point with band energies (12 atoms, 24 k-points, bands at 5 k-points, spin-polarised): 85 s on 16 vCPUs (Intel Xeon).", "HSE06 single point (60 atoms, 2 k-points, spin-polarised, cell with vacuum): 7.9 min on 16 vCPUs (Intel Xeon).", "Together these used 54 vCPU-hours.", "These runs were for 9 cuts of its faces together."]}}